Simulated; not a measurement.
{"formula": "Al4GeS7", "space_group": "Pmn2_1", "property": "relaxed structure and formation energy", "method": {"name": "r²SCAN", "program": "dft", "known_error": "On compounds other than oxides and halides in our tests, it missed measured formation enthalpies by 0.06 eV per atom and volumes by 1.6% on average. Its competing phases and elements may have used any of our builds. Put on one zero, their energies agreed within 0.13 meV per atom in nine of ten, but about one magnetic run in fifty ended in another state."}, "notes": ["A learned potential took the relaxation's first steps, and DFT finished it. No distortion of lower symmetry was looked for, except any that an order of spins or orbitals brings, so the crystal may be unstable against one.", "The hull is built from a list of measured and predicted phases of these elements, in the same method. Most of those were relaxed by a learned potential and then loosely by DFT, which in a few left the potential's cell as it was.", "A label such as Al1 counts that element's sites, in the structure's order.", "The formation energy is relative to fcc Al, diamond Ge and orthorhombic S₈.", "Our list of phases has no other structure of this formula, so none was compared.", "The gap in r²SCAN is typically 20 to 30% too narrow, by our tests."], "values": {"formation_energy_eV_per_atom": -1.031, "energy_above_hull_meV_per_atom": 56, "cohesive_energy_eV_per_atom": 4.27, "band_gap_eV": 3.03, "gap_is_direct": false, "least_direct_gap_eV": 3.07, "density_g_per_cm3": 2.34, "volume_Å3_per_atom": 23.9, "magnetic_order": "none", "dimensions_of_bonding": 3, "is_polar": true, "nearest_neighbours_Å": {"Al–S": 2.18, "Ge–S": 2.46}, "neighbours": {"Al1 and Al2": "4 S at 2.18 to 2.32 Å [AlS₄ tetrahedron, angles 101 to 122°]", "Ge": "3 S (2 at 2.46 and 1 at 2.47 Å) [GeS₃ trigonal pyramid]", "S1 and S2": "2 Al at 2.25 to 2.28 Å and 1 Ge at 2.46 to 2.47 Å", "S3": "2 Al at 2.18 and 2.20 Å (109° apart)", "S4": "3 Al (1 at 2.27, 1 at 2.28 and 1 at 2.32 Å)"}, "shortest_distances_of_other_pairs_Å": {"Al–Al": 3.57}, "lowest_mixture_of_other_formulas": [{"formula": "Al2S3", "space_group": "I4_1/amd", "share_of_atoms": 0.833, "formation_energy_eV_per_atom": -1.244, "structure_is_from": "the Materials Project"}, {"formula": "GeS2", "space_group": "P2_1/c", "share_of_atoms": 0.125, "formation_energy_eV_per_atom": -0.402, "structure_is_from": "the Materials Project"}, {"formula": "Ge", "share_of_atoms": 0.042}], "energy_above_that_mixture_meV_per_atom": 56}, "structure": {"cell": {"a": 15.062, "b": 6.283, "c": 6.061}, "sites": [["Al", "4b", 0.1219, 0.1763, 0], ["Al", "4b", 0.2497, 0.3281, 0.4698], ["Ge", "2a", 0, 0.6766, 0.6667], ["S", "2a", 0, 0.324, 0.8476], ["S", "4b", 0.1165, 0.825, 0.9052], ["S", "4b", 0.1253, 0.1848, 0.3623], ["S", "4b", 0.2456, 0.3288, 0.8528]], "relaxed_in": "r²SCAN", "before_relaxation": {"source": "a calculated one from the Alexandria database", "space_group": "Pmn2_1", "cell": {"a": 15.232, "b": 6.335, "c": 6.12}, "sites": [["Al", "4b", 0.122, 0.1772, 0], ["Al", "4b", 0.2498, 0.3294, 0.4678], ["Ge", "2a", 0, 0.6764, 0.6742], ["S", "2a", 0, 0.3168, 0.8423], ["S", "4b", 0.1166, 0.8245, 0.912], ["S", "4b", 0.1256, 0.1891, 0.3607], ["S", "4b", 0.2447, 0.3285, 0.8505]]}}, "notes_on_the_results": {"notes": ["Through its 4 S, Al1 shares corners with 5 Al (Al–S–Al 108 to 114°) and 2 Ge. Through its 4 S, Al2 shares corners with 6 Al (Al–S–Al 108 to 114°) and 1 Ge. Through its 3 S, Ge shares corners with 6 Al.", "The relaxed crystal is itself among the listed phases, one from Alexandria.", "No moments survive from a start with parallel spins.", "The band gap is indirect, from a point near k = (0.42, 0.23, 0.43) to the zone-boundary point k = (0, 0.5, 0). The least direct gap lies at the zone-boundary point k = (0.5, 0.5, 0.5). Here k is in the reciprocal axes of the conventional cell."]}, "run_times": {"relaxation_and_ground_state": ["The learned potential PET-MAD, first guess at the structure, which DFT may not use (24 atoms): 16 s on 4 vCPUs (Intel Xeon).", "r²SCAN single point, 2 runs (24 atoms): 46 s (72 k-points) and 93 s (18 k-points, spin-polarised) on 4 vCPUs.", "r²SCAN relaxation (24 atoms, 18 k-points, 6 steps): 40 s on 4 vCPUs (Intel Xeon 6975P-C).", "r²SCAN single point with band energies, 2 runs (24 atoms, 18 k-points): 32 s (bands at 49 k-points) and 37 s (bands at 40 k-points) on 4 vCPUs.", "Together these used 18 vCPU-minutes."]}}